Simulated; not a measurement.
{"material": "amorphous SiO₂/largely crystalline HfO₂ with an oxide layer of 75% Li and 25% Eu", "family": "dipole layers between amorphous silica and largely crystalline hafnia", "design": {"dopant": "Li", "codopant": "Eu", "share": 25}, "added_cations_1e14_per_cm2": {"Eu": 1.81, "Li": 5.44}, "method": "Learned potentials made this structure. NEP89 quenched the two films, and PET-MAD relaxed them, and then, with every mass set to 25 u, melted the middle of the stack at 5000 K, held it at 3200 K for 4.5 ps, cooled it to 1400 K in 9 ps and then to 100 K, and relaxed it. r²SCAN in VASP at 420 eV (PAW, Γ point, dipole correction) then relaxed it for up to 12 steps, towards 0.12 eV/Å. Atoms tagged 0 stayed where the potentials put them, and those tagged 2 moved as one body. A threshold shift is the vacuum step of a blank, which is the same stack with a layer of HfO₂, less this stack's. The learned potential is poor for open 4f shells, so it melted Y in place of Eu, and only the DFT relaxation tells the two apart. There Eu is trivalent, with its 4f electrons held in the core, so their levels are left out of the gap. Our DFT code has no PAW file of Eu, Gd or Yb with 4f in the core, so VASP calculated these cells. The undoped ones are our DFT code's.", "check_against_measurements": "This method missed its check: for six elements, differences between mean shifts were 0.32 V off, where 0.25 was allowed and predicting no change gives 0.44. That supports a large change's direction, and not its size. The other quantities are unchecked. No measured shift was compared for Eu. No measured shift was compared for Li.", "limits": "There is no silicon channel, gate metal or fixed charge, and the layer was put at the interface by hand. The potentials have no explicit long-range electrostatics. PET-MAD's energies favour large dipoles more than r²SCAN's do, so it probably exaggerates differences between layers. The slab's free faces can set its gap. The melt's height is fixed by an assumed volume for each oxide, which the added thickness mostly repeats.", "note": "This is one small glass. Its step scatters from glass to glass by 0.6 to 1.2 V, depending on the layer, so only the mean of many is a prediction. A state's shares are of its weight inside VASP's PAW spheres, and another division would give other shares.", "zero_of_the_shifts": "The blank only adds HfO₂ to HfO₂, which should shift nothing, yet its vacuum step lies 0.26 ± 0.05 V from that of the stack with no layer, for an unknown cause. So the zero of these shifts is unsure by about that much, and those from the blank were mostly more negative than the measured ones.", "threshold_shift_of_all_cells_V": {"mean": -0.708, "standard_error": 0.075, "cells": 128, "mean_from_the_stack_with_no_layer": -0.443}, "r2SCAN": {"vacuum_step_hafnia_less_silica_eV": 0.567, "slab_gap_eV": 3.64, "highest_filled_state_shares": {"O": 0.95, "Si": 0.0, "Hf": 0.05, "Eu": 0.0, "Li": 0.0}, "lowest_empty_state_shares": {"O": 0.51, "Si": 0.32, "Hf": 0.07, "Eu": 0.08, "Li": 0.02}, "threshold_shift_V": -2.067, "largest_force_left_eV_per_angstrom": 0.092, "dopants": {"Eu": {"effective_coordination_number": 5.29, "oxygen_bond_angstrom": 2.323, "share_of_its_oxygens_on_Si": 0.8, "share_of_its_oxygens_on_Hf": 0.5}, "Li": {"effective_coordination_number": 3.08, "oxygen_bond_angstrom": 1.958, "share_of_its_oxygens_on_Si": 0.43, "share_of_its_oxygens_on_Hf": 0.71}}, "Si_O_Si_bridges": 40, "oxygens_on_one_Si": 16, "O_O_bonds": 0}, "structure_from_the_learned_potentials": {"cell_angstrom": [10.5, 10.5, 28.0], "elements": "O Si O O O O Si O O O Si O O O Si O O Si O Si O Si O O O Si O Si Si O Si Si O O O O Si O O O O O Si O O O O O Si Si Si Si O O O O O O O O Si O O Si Si Si O O Si O Si O O Hf O Hf Hf Hf Hf O Hf O Hf Hf O O Hf O Hf O Hf O Hf O O Hf O O O Hf O Hf O O O O O O O O O O Hf O O O O O O O O O O O Hf Hf Hf O Hf O O Hf O O O O Hf O Hf O Hf O O O O O O Eu Eu O Li Li Li Li O O Li Li", "tags": "01010000100110100100010101110100001000111101111011010101101111101001001111221122122112121211222211111221222112212122211112221221111212111222212111111111111111", "positions_angstrom": [[2.121, 7.28, 5.27], [6.415, 8.912, 9.933], [10.264, 1.556, 8.005], [5.886, 3.393, 13.214], [2.691, 8.242, 7.76], [8.355, 8.876, 6.825], [4.831, 10.38, 6.154], [0.05, 10.174, 6.045], [8.954, 9.704, 14.3], [6.27, 8.581, 8.393], [0.687, 0.964, 6.782], [3.941, 9.845, 14.744], [1.232, 2.484, 10.028], [10.127, 7.461, 5.642], [2.652, 9.77, 13.773], [0.096, 8.623, 8.057], [5.405, 4.219, 6.42], [6.23, 5.919, 9.984], [1.073, 3.748, 7.61], [0.381, 2.865, 8.765], [3.674, 9.359, 5.576], [8.089, 3.808, 10.418], [3.021, 3.514, 5.747], [7.772, 9.867, 9.935], [0.8, 4.905, 5.286], [5.41, 3.759, 11.689], [7.126, 7.841, 13.848], [5.714, 1.847, 13.784], [0.868, 6.426, 5.854], [3.767, 3.568, 11.631], [1.425, 3.586, 6.035], [3.498, 0.993, 8.377], [4.831, 1.484, 5.68], [4.603, 10.494, 7.746], [7.142, 1.327, 14.462], [6.742, 6.724, 6.663], [9.913, 8.779, 6.595], [4.023, 2.496, 7.979], [3.578, 0.896, 9.995], [1.648, 2.692, 12.918], [7.832, 0.401, 12.323], [5.523, 5.325, 11.31], [6.857, 8.356, 6.907], [1.048, 4.628, 11.466], [8.862, 3.663, 11.822], [9.307, 3.227, 9.415], [6.549, 7.42, 10.5], [1.055, 6.288, 7.473], [2.577, 5.355, 14.969], [8.578, 8.246, 13.426], [1.317, 7.613, 8.363], [8.724, 10.128, 11.238], [0.813, 2.128, 5.632], [9.858, 0.682, 10.814], [2.126, 0.716, 7.524], [5.138, 1.146, 12.403], [10.008, 9.652, 16.975], [6.137, 9.443, 5.911], [6.571, 3.099, 10.644], [1.352, 7.374, 9.96], [4.241, 0.258, 11.352], [1.459, 0.155, 14.524], [2.541, 5.414, 13.249], [5.452, 5.758, 7.034], [8.486, 0.719, 13.78], [3.242, 7.932, 6.242], [4.287, 6.706, 6.427], [5.244, 9.628, 10.749], [4.372, 2.923, 6.436], [5.309, 5.519, 8.64], [2.345, 4.067, 12.282], [9.076, 8.668, 11.86], [4.38, 9.755, 19.106], [0.927, 0.497, 17.555], [2.62, 3.335, 20.708], [4.37, 4.749, 21.194], [1.014, 2.157, 15.006], [7.848, 5.874, 17.415], [4.369, 9.996, 21.208], [6.124, 5.861, 20.914], [6.093, 8.488, 18.437], [9.618, 3.331, 20.712], [0.869, 4.746, 21.194], [2.803, 8.44, 18.686], [1.66, 6.549, 15.648], [2.619, 0.609, 20.912], [4.197, 0.456, 16.505], [4.368, 8.622, 22.68], [9.573, 3.108, 18.536], [7.866, 3.374, 22.667], [10.491, 2.527, 11.669], [4.542, 2.055, 17.944], [9.62, 2.08, 22.296], [2.619, 8.583, 20.724], [4.366, 3.377, 22.665], [0.871, 9.994, 21.208], [0.901, 2.03, 18.842], [4.353, 7.31, 18.318], [1.064, 7.298, 18.466], [0.743, 5.64, 17.382], [9.84, 7.259, 13.731], [7.872, 4.747, 21.198], [0.869, 6.181, 22.725], [5.918, 9.973, 16.929], [4.37, 0.938, 22.725], [6.117, 3.336, 20.71], [6.117, 8.584, 20.725], [7.908, 9.691, 18.986], [3.009, 10.234, 12.238], [0.87, 0.937, 22.726], [0.872, 3.375, 22.665], [9.579, 7.058, 16.894], [2.62, 7.328, 22.304], [6.547, 7.299, 16.692], [7.875, 6.18, 22.728], [9.619, 0.604, 20.917], [6.122, 0.609, 20.914], [4.133, 5.409, 15.311], [2.56, 4.694, 17.371], [4.414, 4.344, 19.133], [9.521, 4.524, 17.08], [9.621, 5.859, 20.91], [9.618, 8.58, 20.723], [4.37, 6.182, 22.724], [6.162, 3.248, 18.571], [7.868, 9.994, 21.21], [6.12, 2.085, 22.295], [7.848, 7.212, 18.882], [2.775, 3.162, 18.532], [7.831, 2.088, 18.321], [0.704, 4.538, 19.095], [2.62, 2.085, 22.294], [7.887, 4.537, 19.088], [2.618, 5.861, 20.909], [9.785, 1.703, 13.62], [1.886, 8.342, 13.528], [9.562, 8.44, 18.582], [7.87, 0.935, 22.73], [9.621, 7.327, 22.304], [0.87, 8.622, 22.68], [6.122, 7.33, 22.305], [1.569, 4.058, 15.152], [7.865, 8.621, 22.681], [6.318, 4.475, 16.999], [0.829, 9.75, 19.159], [10.234, 1.874, 16.493], [7.715, 5.254, 9.794], [0.398, 8.383, 15.343], [0.974, 6.902, 12.037], [2.363, 1.751, 16.606], [5.686, 6.584, 14.99], [4.339, 5.616, 17.469], [6.585, 8.809, 15.465], [7.605, 0.418, 17.614], [2.535, 9.7, 17.089], [4.754, 1.913, 15.072], [8.921, 0.834, 9.046], [5.075, 3.829, 15.635]]}, "structure_after_r2SCAN": {"cell_angstrom": [10.5, 10.5, 28.0], "elements": "O Si O O O O Si O O O Si O O O Si O O Si O Si O Si O O O Si O Si Si O Si Si O O O O Si O O O O O Si O O O O O Si Si Si Si O O O O O O O O Si O O Si Si Si O O Si O Si O O Hf O Hf Hf Hf Hf O Hf O Hf Hf O O Hf O Hf O Hf O Hf O O Hf O O O Hf O Hf O O O O O O O O O O Hf O O O O O O O O O O O Hf Hf Hf O Hf O O Hf O O O O Hf O Hf O Hf O O O O O O Eu Eu O Li Li Li Li O O Li Li", "tags": "01010000100110100100010101110100001000111101111011010101101111101001001111221122122112121211222211111221222112212122211112221221111212111222212111111111111111", "positions_angstrom": [[2.121, 7.28, 5.27], [6.502, 8.843, 9.931], [10.264, 1.556, 8.005], [6.018, 3.257, 13.194], [2.691, 8.242, 7.76], [8.355, 8.876, 6.825], [4.831, 10.38, 6.154], [0.05, 10.174, 6.045], [9.1, 9.542, 14.247], [6.27, 8.581, 8.393], [0.687, 0.964, 6.782], [4.2, 9.636, 14.632], [1.266, 2.41, 9.978], [10.127, 7.461, 5.642], [2.885, 9.552, 13.71], [0.096, 8.623, 8.057], [5.405, 4.219, 6.42], [6.256, 5.848, 9.994], [1.073, 3.748, 7.61], [0.381, 2.865, 8.765], [3.674, 9.359, 5.576], [8.191, 3.76, 10.402], [3.021, 3.514, 5.747], [7.897, 9.732, 9.905], [0.8, 4.905, 5.286], [5.539, 3.619, 11.669], [7.321, 7.641, 13.716], [5.873, 1.691, 13.74], [0.868, 6.426, 5.854], [3.922, 3.344, 11.534], [1.425, 3.586, 6.035], [3.498, 0.993, 8.377], [4.831, 1.484, 5.68], [4.603, 10.494, 7.746], [7.328, 1.214, 14.387], [6.742, 6.724, 6.663], [9.913, 8.779, 6.595], [4.023, 2.496, 7.979], [3.628, 0.856, 9.985], [1.844, 2.418, 12.829], [7.991, 0.245, 12.275], [5.587, 5.202, 11.315], [6.857, 8.356, 6.907], [1.19, 4.414, 11.508], [9.013, 3.563, 11.774], [9.341, 3.277, 9.314], [6.579, 7.347, 10.488], [1.055, 6.288, 7.473], [2.872, 5.047, 14.914], [8.773, 8.1, 13.354], [1.317, 7.613, 8.363], [8.889, 9.998, 11.179], [0.813, 2.128, 5.632], [9.967, 0.603, 10.734], [2.126, 0.716, 7.524], [5.271, 1.043, 12.349], [10.221, 9.386, 16.92], [6.137, 9.443, 5.911], [6.705, 2.999, 10.62], [1.387, 7.318, 9.933], [4.331, 0.194, 11.311], [1.67, -0.106, 14.466], [2.816, 5.14, 13.2], [5.452, 5.758, 7.034], [8.653, 0.555, 13.732], [3.242, 7.932, 6.242], [4.287, 6.706, 6.427], [5.339, 9.589, 10.701], [4.372, 2.923, 6.436], [5.309, 5.519, 8.64], [2.526, 3.822, 12.249], [9.282, 8.55, 11.796], [4.66, 9.41, 18.942], [1.198, 0.174, 17.483], [2.912, 2.941, 20.556], [4.662, 4.355, 21.042], [1.27, 1.871, 14.963], [8.13, 5.532, 17.303], [4.662, 9.602, 21.055], [6.416, 5.467, 20.762], [6.372, 8.144, 18.301], [9.911, 2.937, 20.56], [1.162, 4.353, 21.042], [3.09, 8.096, 18.545], [1.918, 6.224, 15.547], [2.912, 0.215, 20.759], [4.469, 0.149, 16.453], [4.661, 8.228, 22.527], [9.844, 2.76, 18.391], [8.158, 2.98, 22.515], [10.631, 2.394, 11.683], [4.821, 1.716, 17.834], [9.913, 1.686, 22.144], [2.911, 8.189, 20.572], [4.658, 2.983, 22.513], [1.163, 9.601, 21.055], [1.17, 1.673, 18.758], [4.643, 6.979, 18.176], [1.367, 6.967, 18.298], [1.022, 5.305, 17.269], [10.032, 7.108, 13.655], [8.164, 4.353, 21.045], [1.162, 5.787, 22.573], [6.192, 9.662, 16.801], [4.663, 0.544, 22.572], [6.409, 2.943, 20.558], [6.41, 8.19, 20.572], [8.18, 9.328, 18.857], [3.131, 10.099, 12.186], [1.163, 0.543, 22.574], [1.165, 2.982, 22.513], [9.856, 6.734, 16.806], [2.912, 6.934, 22.151], [6.859, 6.988, 16.563], [8.168, 5.787, 22.576], [9.912, 0.21, 20.764], [6.414, 0.215, 20.762], [4.431, 5.158, 15.223], [2.848, 4.377, 17.21], [4.696, 3.989, 18.98], [9.804, 4.206, 16.957], [9.913, 5.465, 20.758], [9.91, 8.187, 20.57], [4.662, 5.788, 22.571], [6.453, 2.899, 18.438], [8.161, 9.6, 21.057], [6.412, 1.691, 22.142], [8.116, 6.853, 18.767], [3.044, 2.851, 18.395], [8.113, 1.744, 18.168], [1.028, 4.162, 18.936], [2.913, 1.692, 22.141], [8.175, 4.171, 18.946], [2.911, 5.467, 20.757], [9.971, 1.518, 13.564], [2.19, 8.095, 13.476], [9.813, 8.096, 18.474], [8.162, 0.542, 22.577], [9.914, 6.933, 22.151], [1.162, 8.228, 22.527], [6.414, 6.936, 22.153], [1.856, 3.744, 15.04], [8.158, 8.227, 22.529], [6.612, 4.149, 16.878], [1.134, 9.374, 19.023], [10.496, 1.592, 16.433], [7.744, 5.198, 9.801], [0.683, 8.104, 15.334], [1.168, 6.712, 12.023], [2.613, 1.447, 16.533], [5.96, 6.314, 14.887], [4.642, 5.272, 17.368], [6.817, 8.521, 15.37], [7.937, 0.054, 17.46], [2.794, 9.382, 16.957], [4.937, 1.69, 15.036], [8.936, 0.764, 9.022], [5.38, 3.595, 15.534]]}, "run_times": ["melt and quench of 2 cells with the learned potential PET-MAD, 64 runs (158 atoms): 2,385 to 8,023 s each on 4 vCPUs (AMD EPYC, Intel Xeon).", "r²SCAN relaxation in VASP, 128 runs (158 atoms): 841 to 3,343 s each on 16 vCPUs (AMD EPYC, Intel Xeon).", "HSE06 single point in VASP, 4 runs (158 atoms): 1,158 to 1,667 s each on 16 vCPUs (AMD EPYC, Intel Xeon)."]}